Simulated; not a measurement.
{"formula": "ScNi8In3", "space_group": "P3m1", "property": "magnetic ground state among collinear orders", "method": {"name": "r²SCAN", "program": "dft", "known_error": "On metals of V to Ni other than oxides and halides in our tests, it told rightly whether a magnet has a net moment or is an antiferromagnet in 82 of 96, made strong magnets' net moments 14% too large on average, and gave moments to 13 of 22 that have no magnetic order. Its competing phases and elements may have used any of our builds. Put on one zero, their energies agreed within 0.13 meV per atom in nine of ten, but about one magnetic run in fifty ended in another state."}, "notes": ["The moments are spins alone, and a site's is that within a sphere whose radius is about 0.4 of its atom's shortest bond.", "A label such as Ni1 counts that element's sites, in the structure's order.", "Moments that are too large can reverse the polarisation's sign, as they do in iron.", "In our tests r²SCAN made most magnetic metals' net moments too large, a few by over half. A weak moment can be several times too large, and even a large one may not be real."], "caution": "Some of these results are doubtful; see the notes after them.", "values": {"magnetic_order": "ferromagnetic", "kind_of_order_is_decided_in_this_method": true, "net_moment_μB_per_formula_unit": 1.61, "magnetisation_T": 0.12, "site_moments_μB": {"Sc": -0.07, "Ni1": 0.4, "Ni2": 0.37, "Ni3": 0.2, "Ni4": 0.19}, "spin_polarisation_at_fermi_level_percent": -36, "list_of_orders": [{"order": "parallel spins", "energy_meV_per_magnetic_atom": 0}, {"order": "no moments", "energy_meV_per_magnetic_atom": 4.2}]}, "structure": {"cell": {"a": 4.873, "c": 7.859}, "sites": [["Sc", "1a", 0, 0, 0], ["Ni", "1b", "1/3", "2/3", 0.0688], ["Ni", "1b", "1/3", "2/3", 0.5717], ["Ni", "3d", 0.166, 0.834, 0.3175], ["Ni", "3d", 0.5007, 0.4993, 0.8201], ["In", "1a", 0, 0, 0.6289], ["In", "1c", "2/3", "1/3", 0.129], ["In", "1c", "2/3", "1/3", 0.5057]], "relaxed_in": "r²SCAN", "starting_structure": "a calculated one from the Alexandria database"}, "ground_state": {"method": "r²SCAN", "program": "dft", "energy_above_hull_meV_per_atom": 72}, "notes_on_the_results": {"notes": ["By their coarse meshes of k-points, the list's energies can be several meV off.", "The polarisation is averaged over about 0.1 eV, and is negative since it favours the minority spin.", "DFT often gives a metal weak moments that the real one lacks, so this one's may not be real.", "This is the lowest state found from 50 collinear starts. The list's distances and energies, per magnetic atom, are from rougher runs with fewer k-points, on the structure relaxed from parallel spins. With the two compared states relaxed and with the full k-points, the best other state lies 4.4 meV per magnetic atom higher. The atoms that count as magnetic here are 5/8 of the Ni."]}}